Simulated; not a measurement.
{"formula": "Y3Cu", "space_group": "P4/mmm", "property": "plasma frequency and Fermi velocity", "method": {"name": "r²SCAN", "program": "The DFT code and BoltzTraP2 26.3.1", "known_error": "In our tests on 28 metals, its plasma frequencies missed the measured ones by 13% in the median and were mostly too high, most of all in the magnets Fe and FeSn, at 1.7 and 2.6 times the measured."}, "notes": ["BoltzTraP2 interpolated the bands from 580 irreducible k-points. The sums over the Fermi surface are at 300 K, without spin–orbit coupling, averaged over magnetic domains. The plasma frequency is Drude's, unscreened. All electrons are taken to have one mean free path λ, which isn't calculated. Correlations that make electrons heavier are left out.", "These are the figures of the magnetic order that is given, and can change much with that order.", "The remaining notes are on the crystal's structure and ground state.", "r²SCAN can give a metal moments that are too large, or that the real one lacks, and can choose the wrong order."], "caution": "The crystal's structure or ground state is in some doubt; see the notes after the results.", "values": {"plasma_frequency_eV": 2.08, "rms_fermi_velocity_1e5_m_per_s": 2.25, "resistivity_times_mean_free_path_1e-16_ohm_m2": 28.2, "lowest_plasma_frequency_eV": 1.08, "highest_plasma_frequency_eV": 2.44, "resistivity_times_mean_free_path_along_best_axis_1e-16_ohm_m2": 21.4, "resistivity_times_mean_free_path_along_worst_axis_1e-16_ohm_m2": 76.2}, "structure": {"cell": {"a": 3.501, "c": 8.918}, "sites": [["Y", "1a", 0, 0, 0], ["Y", "2h", 0.5, 0.5, 0.3097], ["Cu", "1b", 0, 0, 0.5]], "relaxed_in": "r²SCAN", "starting_structure": "a calculated one from the Alexandria database"}, "ground_state": {"method": "r²SCAN", "program": "dft", "energy_above_hull_meV_per_atom": 59, "magnetic_order": "antiferromagnetic"}, "notes_on_the_results": {"notes": ["The plasma frequency is 2.44 eV in the ab plane and 1.08 along c, with a root mean square of 2.08. On their own k-mesh, these sums have 0.90 states per eV and atom at the Fermi level.", "The resistivity times λ is 21.4 × 10⁻¹⁶ Ω m² in the ab plane and 76.2 along c, with a harmonic mean of 28.2.", "The remaining notes are on the crystal's structure and ground state.", "Another structure of this formula, one from Alexandria in space group Pnma, lies 47 meV per atom below the crystal.", "In its magnetic order, a distortion strains the crystal by up to 0.6% and shifts atoms by up to 0.05 Å, which is averaged out in the structure that is given."]}, "run_times": {"this_property": ["r²SCAN single point with band energies, 8 runs (16 atoms, 512 k-points, spin-polarised): from 77 s (bands at 100 k-points) to 4.7 min (bands at 290 k-points) on 16 vCPUs, summing to 26 min.", "BoltzTraP2, band interpolation and Boltzmann transport, 4 runs (16 atoms, 26 bands): from 5 s (100 irreducible k-points) to 9 s (580 irreducible k-points) on 4 vCPUs (AMD EPYC), summing to 25 s.", "Together these used 7.0 vCPU-hours."]}}